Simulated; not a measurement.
{"material": "amorphous C₅₆Si₄₄ at 2.484 g/cm³", "family": "covalent amorphous films", "design": {"base": "C", "second": "Si", "second_percent": 44, "third": null, "third_percent": 0, "fourth": null, "fourth_percent": 0, "packing": 94}, "nominal_atomic_percent": {"C": 56.0, "Si": 44.0}, "method": "One cell of this glass, which learned potentials quenched from the melt and DFT then relaxed. One cell's values scatter about the glass's. Springs hindered gas molecules from forming while it was hot, and where there is Si they also hinder any O from bonding to C or H. The density is an input. So fast a quench leaves far more dangling bonds than a real film has, and the composition may really crystallise or unmix. VASP then calculated the cells in r²SCAN+rVV10 at one k-point, without spin. A cell counts as relaxed if no force is over 0.15 eV/Å. A learned potential proposes how the ions follow a strain or a field, and directions in which it slides are pinned. That can leave one cell's modulus a fifth too high. The moduli are Voigt's averages, an upper bound. Neighbours are counted within 0.4 Å of the sum of their covalent radii but not across four-membered rings, and their means are over the atoms other than hydrogen. The mean bond length averages each kind of bond's median, and leaves out bonds to hydrogen. The formation energy is from the elements' crystals and molecules, whose runs had their own cutoff and k-meshes, with no correction. The electrons' responses are plain r²SCAN's. The spectrum is of independent electrons on a finer mesh, with the empty bands raised by HSE06's shift. The index is at 633 nm, from ε∞ in a finite field, with that spectrum's dispersion. A defect's absorption can pull a cell's index below √ε∞.", "check_against_measurements": {"summary": "Against measurements on deposited films, at their measured densities, this method's mean error, and its root-mean-square error in a change, were: Young's modulus 15% high and 31% (9 cases, and 4 with no value); index 31% high and 76% (10 cases, and 7 with no value); dielectric constant κ 4% low and 23% (13 cases, and 1 with no value). Over amorphous materials of all sorts, they were 1% high and 2% for 50 bond lengths, and 1% high and 13% for 53 coordination numbers. The index did no better than predicting no change. No formation energy or thermal conductivity was compared.", "properties": {"Young's modulus": {"bar": "missed, with an error in a change of 31%, against a bar of 22% and 143% for predicting no change", "least_change_taken_as_resolved": "37%"}, "dielectric constant κ": {"bar": "missed, with an error in a change of 23%, against a bar of 15% and 40% for predicting no change", "least_change_taken_as_resolved": "27%"}, "mean bond length": {"bar": "missed, with an error in a change of 2.7% among films, against a bar of 2% and 22% for predicting no change", "least_change_taken_as_resolved": "4%"}, "mean coordination number": {"bar": "missed, with an error in a change of 13% (15% among films), against a bar of 10% and 69% for predicting no change", "least_change_taken_as_resolved": "17%"}}, "failed": {"refractive index": "an error in a change of 76%, against a bar of 3.5% and 18% for predicting no change"}}, "atoms_in_the_cell": {"C": 56, "Si": 44}, "density_g_per_cm3": 2.484, "youngs_modulus_gpa": 231.423, "mean_coordination": 3.78, "mean_bond_length_angstrom": 1.896, "formation_energy_ev_per_atom": 0.377, "pressure_gpa": -12.631, "bulk_modulus_gpa": 108.893, "shear_modulus_gpa": 100.988, "hse06_gap_between_levels_at_gamma_ev": 0.419, "failures": ["It gave no response to a field. Its gap in r²SCAN is under 0.25 eV, which is too narrow for a finite field."], "structure_from_the_learned_potential": {"cubic_cell_side_angstrom": 10.846, "positions_angstrom": {"C": [[10.401, 4.085, 5.112], [8.74, 7.631, 5.224], [7.808, 8.43, 8.378], [10.422, 0.088, 4.172], [10.609, 4.77, 0.093], [9.771, 7.842, 0.729], [7.517, 4.83, 2.44], [7.392, 5.963, 10.396], [6.278, 3.323, 0.828], [1.273, 1.756, 0.772], [2.08, 9.454, 5.159], [7.454, 1.374, 3.144], [2.914, 8.449, 2.01], [7.022, 8.264, 3.241], [9.146, 2.435, 10.262], [2.224, 4.06, 8.754], [0.158, 5.973, 8.138], [9.811, 8.235, 2.07], [7.045, 5.552, 7.095], [6.039, 8.819, 0.395], [5.622, 3.514, 8.662], [1.819, 0.933, 6.458], [1.729, 9.349, 1.488], [6.007, 5.361, 6.162], [1.082, 8.37, 4.484], [10.251, 6.663, 7.26], [7.592, 10.34, 5.862], [0.737, 3.845, 5.757], [3.816, 3.257, 6.199], [4.129, 9.306, 2.623], [5.109, 10.273, 7.895], [3.358, 5.913, 4.447], [5.227, 8.322, 5.53], [3.355, 5.821, 7.249], [8.763, 3.573, 9.065], [6.91, 2.495, 5.874], [4.989, 3.364, 3.486], [10.505, 9.483, 7.078], [10.381, 2.951, 2.517], [6.559, 0.959, 10.061], [8.748, 5.554, 2.512], [4.708, 0.515, 4.825], [4.809, 0.713, 7.482], [7.273, 0.832, 8.666], [7.307, 0.78, 1.802], [4.861, 6.22, 1.643], [4.304, 10.817, 1.841], [1.058, 3.403, 8.501], [1.082, 5.64, 2.682], [9.768, 1.617, 6.884], [2.296, 1.32, 3.297], [10.35, 8.473, 10.338], [2.223, 9.301, 8.798], [2.136, 6.774, 10.496], [2.16, 4.488, 2.204], [4.889, 8.248, 10.235]], "Si": [[3.932, 4.099, 7.873], [5.998, 10.685, 0.804], [10.584, 2.796, 0.587], [7.046, 8.679, 5.0], [8.338, 6.884, 6.905], [3.63, 1.393, 6.256], [3.998, 9.231, 8.92], [6.661, 3.175, 2.67], [10.32, 4.695, 3.253], [6.218, 1.979, 7.569], [10.504, 7.969, 5.857], [2.051, 5.973, 8.686], [0.699, 2.329, 6.972], [5.494, 3.677, 5.369], [2.3, 0.376, 1.475], [3.696, 7.272, 0.553], [3.925, 4.944, 2.887], [9.531, 10.732, 5.962], [7.682, 1.861, 0.387], [1.544, 9.945, 7.121], [8.587, 7.388, 3.296], [1.302, 5.51, 0.813], [4.151, 1.392, 3.294], [8.917, 2.757, 5.604], [5.564, 2.537, 10.23], [5.638, 8.13, 2.162], [4.586, 6.617, 5.814], [1.336, 8.623, 10.409], [4.07, 9.524, 4.633], [6.354, 5.228, 1.001], [6.978, 10.048, 7.689], [10.431, 4.46, 9.122], [0.215, 9.321, 2.93], [9.651, 8.774, 8.716], [1.424, 0.381, 4.661], [9.412, 1.667, 3.566], [2.566, 4.685, 5.74], [9.148, 6.005, 0.594], [6.81, 7.739, 9.928], [1.448, 2.681, 2.361], [2.064, 7.054, 3.518], [6.643, 0.862, 4.898], [8.87, 1.796, 8.513], [7.213, 4.662, 8.817]]}}, "structure_relaxed_by_dft": {"cubic_cell_side_angstrom": 10.846, "positions_angstrom": {"C": [[10.386, 4.104, 5.138], [8.71, 7.631, 5.212], [7.803, 8.421, 8.349], [10.437, 0.078, 4.17], [10.595, 4.766, 0.101], [9.757, 7.856, 0.74], [7.535, 4.842, 2.421], [7.376, 5.948, 10.351], [6.312, 3.32, 0.823], [1.315, 1.784, 0.758], [2.081, 9.444, 5.159], [7.467, 1.384, 3.151], [2.915, 8.446, 2.021], [7.018, 8.284, 3.215], [9.155, 2.45, 10.269], [2.231, 4.069, 8.762], [0.142, 6.005, 8.156], [9.812, 8.219, 2.084], [7.024, 5.555, 7.101], [6.052, 8.81, 0.377], [5.615, 3.497, 8.662], [1.808, 0.925, 6.459], [1.73, 9.359, 1.509], [6.008, 5.339, 6.156], [1.082, 8.35, 4.493], [10.224, 6.643, 7.243], [7.611, 10.356, 5.859], [0.739, 3.838, 5.762], [3.808, 3.236, 6.198], [4.136, 9.307, 2.618], [5.102, 10.259, 7.873], [3.37, 5.915, 4.433], [5.258, 8.326, 5.489], [3.358, 5.823, 7.225], [8.781, 3.57, 9.06], [6.922, 2.495, 5.87], [4.994, 3.381, 3.501], [10.493, 9.472, 7.076], [10.402, 2.946, 2.53], [6.54, 0.96, 10.062], [8.764, 5.531, 2.5], [4.716, 0.515, 4.846], [4.802, 0.704, 7.482], [7.283, 0.822, 8.67], [7.307, 0.77, 1.818], [4.87, 6.222, 1.633], [4.312, 10.806, 1.847], [1.067, 3.387, 8.513], [1.087, 5.644, 2.688], [9.776, 1.606, 6.894], [2.303, 1.318, 3.302], [10.32, 8.516, 10.347], [2.203, 9.312, 8.813], [2.108, 6.791, 10.502], [2.179, 4.487, 2.192], [4.889, 8.233, 10.206]], "Si": [[3.924, 4.08, 7.873], [6.012, 10.664, 0.793], [10.607, 2.813, 0.585], [7.082, 8.722, 4.99], [8.281, 6.94, 6.936], [3.613, 1.38, 6.265], [3.977, 9.211, 8.888], [6.646, 3.171, 2.675], [10.345, 4.697, 3.286], [6.237, 1.974, 7.573], [10.491, 7.968, 5.856], [2.053, 5.99, 8.696], [0.714, 2.323, 7.005], [5.465, 3.642, 5.389], [2.29, 0.38, 1.509], [3.682, 7.279, 0.542], [3.932, 4.958, 2.878], [9.545, 10.741, 5.977], [7.68, 1.891, 0.385], [1.534, 9.944, 7.12], [8.573, 7.366, 3.303], [1.288, 5.512, 0.827], [4.16, 1.371, 3.303], [8.925, 2.755, 5.625], [5.54, 2.53, 10.228], [5.629, 8.127, 2.133], [4.583, 6.613, 5.797], [1.32, 8.645, 10.445], [4.065, 9.531, 4.621], [6.349, 5.241, 0.962], [6.988, 10.052, 7.686], [10.45, 4.473, 9.113], [0.215, 9.318, 2.959], [9.629, 8.809, 8.726], [1.429, 0.382, 4.674], [9.442, 1.655, 3.584], [2.576, 4.683, 5.72], [9.151, 6.002, 0.57], [6.792, 7.727, 9.892], [1.474, 2.691, 2.365], [2.077, 7.053, 3.514], [6.649, 0.859, 4.905], [8.885, 1.787, 8.53], [7.228, 4.623, 8.818]]}}, "run_times": ["melt and quenches on learned NEPs in LAMMPS, and an anneal on PET-MAD-S 1.6, 6 runs (100 atoms): 2,305 to 5,041 s each on 4 vCPUs (AMD EPYC, Intel Xeon).", "r²SCAN+rVV10 relaxation in VASP, 6 runs (100 atoms): 484 to 1,353 s each on 16 vCPUs (AMD EPYC).", "r²SCAN response to a field in VASP, with no result, 2 runs: 66 to 96 s each on 16 vCPUs (AMD EPYC).", "r²SCAN+rVV10 elastic constants in VASP, 6 runs (100 atoms): 553 to 1,432 s each on 16 vCPUs (AMD EPYC, Intel Xeon).", "HSE06 levels in VASP, 4 runs (100 atoms): 92 to 742 s each on 16 vCPUs (AMD EPYC).", "r²SCAN optical spectrum in VASP, 4 runs (100 atoms): 479 to 765 s each on 16 vCPUs (AMD EPYC).", "r²SCAN response to a field in VASP, 2 runs (100 atoms): 2,164 to 2,662 s each on 16 vCPUs (AMD EPYC).", "r²SCAN+rVV10 force constants in VASP, 2 runs (100 atoms): 475 to 682 s each on 16 vCPUs (AMD EPYC, Intel Xeon)."]}